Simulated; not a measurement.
{"formula": "AuF4", "space_group": "Fdd2", "property": "piezoelectric response", "method": {"name": "r²SCAN, from the Berry phases and stresses of strained cells, the Born charges and the vibrations at Γ, at 0 K, with those charges from Berry phases, and with the electronic permittivity in HSE06, in its magnetic order and averaged over that order's domains", "program": "dft", "known_error": "In our tests of r²SCAN on three crystals like wurtzite, d₃₃ was 2 to 20% from the measured one, and a soft crystal's coefficients, or those whose electrons' and atoms' parts largely cancel, can be much further off; none of those tests was on a magnet."}, "notes": ["Perturbation theory here doesn't take r²SCAN with spin, so the electronic permittivity, on which k² and g rest in part, is HSE06's. In our tests HSE06's electronic permittivity was 5% below the measured one in MnO, and 7 to 25% below PBEsol+U's in four oxides.", "The coefficients are the independent ones of one structural domain, in Voigt's notation, with x along a and y in the plane of a and b. e is for a held strain, and d for a free crystal. Both change sign in the inverted crystal.", "The values leave out spin–orbit coupling.", "The remaining notes are on the crystal's structure and ground state.", "r²SCAN can choose the wrong magnetic order, or give one to a crystal that really has none."], "caution": "Some of these results are doubtful; see the notes after them.", "values": {"largest_longitudinal_e_C_per_m2": 0.17, "largest_longitudinal_d_pC_per_N": 4.3, "largest_shear_d_pC_per_N": 4.2, "size_of_hydrostatic_d_pC_per_N": 5.6, "largest_longitudinal_g_mV_m_per_N": 138, "largest_thickness_coupling_k2_percent": 2.7, "largest_shear_thickness_coupling_k2_percent": 0.4, "largest_clamped_film_e31f_C_per_m2": 0.09, "largest_harvesting_figure_GPa": 0.19, "e_C_per_m2": {"e15": 0.02, "e24": 0.04, "e31": -0.12, "e32": -0.14, "e33": -0.17}, "d_pC_per_N": {"d15": 4.2, "d24": 3.9, "d31": -0.8, "d32": -0.6, "d33": -4.3}, "elastic_constants_GPa": {"C11": 52.2, "C12": 40.6, "C13": 12.2, "C22": 62.3, "C23": 16.3, "C33": 36.2, "C44": 8.9, "C55": 4.6, "C66": 32.1}}, "structure": {"cell": {"a": 9.63, "b": 10.308, "c": 5.6}, "sites": [["Au", "8a", 0, 0, 0], ["F", "16b", 0.115, 0.0765, 0.2564], ["F", "16b", 0.116, 0.0756, 0.7658]], "relaxed_in": "r²SCAN", "starting_structure": "a calculated one from the Alexandria database"}, "ground_state": {"method": "r²SCAN", "program": "dft", "energy_above_hull_meV_per_atom": 39, "magnetic_order": "antiferromagnetic"}, "notes_on_the_results": {"notes": ["Those differ slightly, which adds to the error of any difference between the runs, and can by itself fail a check.", "The longitudinal e is largest in size along c, at −0.17 C/m². Of that, −0.12 comes from the electrons with the atoms held, and −0.05 from the atoms' shifts, to which the vibration at 635 cm⁻¹ (89% F and 11% Au, by kinetic energy) gives −0.34.", "A plate's most nearly longitudinal thickness vibration has a coupling k² of up to 2.7%, with the plate's normal along c. Along it, the static permittivity with the cell held is 3.4, and the stiffness against stretching is 36 GPa. A shear thickness vibration's k² is up to 0.4%, with the normal along (x, y, z) = (0.53, 0.33, 0.78). Its motion is along (x, y, z) = (−0.35, −0.40, 0.84), with an e of 0.06 C/m² in size and a stiffness at zero field of 18.5 GPa. The static permittivity along that normal is 4.5.", "In a film that its substrate holds in the plane, the transverse coefficient e₃₁,f, which is the charge on its faces for a stretch in the plane, is up to 0.09 C/m² in size, with the film's normal along (x, y, z) = (0.00, 0.77, 0.64). With that normal, e₃₁,f is −0.09 C/m² for a stretch along (x, y, z) = (0.00, −0.64, 0.77), against −0.04 for one across that. Of the −0.09, −0.07 comes from the electrons with the atoms held, and −0.02 from the atoms' shifts. The harvesting figure e₃₁,f²/ε is up to 0.19 GPa, with the normal along (x, y, z) = (0.00, 0.63, 0.77), where the film's relative permittivity is 4.7.", "In size, the largest longitudinal d is 4.3 pC/N, along c. The largest voltage coefficient g of a plate with electrodes on its faces, which is d over the free crystal's permittivity, both along its normal, is 138 mV m/N, along c. The largest shear coefficient of any cut is 4.2 pC/N in size, with the field along a, and the shear in a plane that contains the field. The hydrostatic coefficient, which is the polarisation that an equal pressure on all sides gives, is 5.6 pC/N in size. For a field along the polar axis, in whichever sense gives the larger result, the least of the three principal strain coefficients is 0.2 pC/N. That is no further from zero than its error of 0.8 pC/N, so its sign isn't settled.", "For comparison, the crystal was relaxed again and calculated wholly in PBEsol, with a U of 2.5 eV on Au. Its volume there is 3.7% larger. Its gap on the k-mesh is then 0.42 eV. That gives a largest longitudinal e of 0.19 C/m² and d of 7.1 pC/N. That relaxation, and any run in PBEsol with phonons or Berry phases, count in this record's times, but not in its values.", "The remaining notes are on the crystal's structure and ground state.", "In its magnetic order, a distortion strains the crystal by up to 0.2% and shifts atoms by up to 0.01 Å, which is averaged out in the structure that is given.", "Without a U, the gap in r²SCAN of a compound with moments on an open d shell can be several times too narrow."]}, "run_times": {"this_property": ["r²SCAN finite-difference Γ-point phonons with their ground state (20 atoms, 168 k-points, spin-polarised): 25 min on 16 vCPUs (AMD EPYC).", "r²SCAN single point with Berry-phase polarisation, 74 runs (20 atoms, spin-polarised): from 29 s to 2.0 min (both of those: 245 k-points) on 16 vCPUs, summing to 71 min.", "HSE06 single point (20 atoms, 32 k-points, spin-polarised): 60 s on 16 vCPUs (AMD EPYC).", "HSE06 DFPT permittivity and Born charges with their ground state (20 atoms, 32 k-points, spin-polarised): 36 min on 32 vCPUs (AMD EPYC).", "PBEsol+U single point, 10 runs (20 atoms, spin-polarised): from 11 s (18 k-points, light settings) to 23 s (32 k-points) on 4 vCPUs (AMD EPYC), summing to 2.8 min.", "PBEsol+U single point (20 atoms, 144 k-points, spin-polarised): 36 s on 16 vCPUs (AMD EPYC).", "PBEsol+U search for the lowest filling of the orbitals, 2 runs (20 atoms, 12 k-points, spin-polarised, light settings): 7 to 11 s each on 4 vCPUs (AMD EPYC).", "PBEsol+U single point, 2 runs (20 atoms, spin-polarised): 12 s (18 k-points, light settings) and 40 s (32 k-points) on 4 vCPUs (AMD EPYC).", "PBEsol+U relaxation (20 atoms, 72 k-points, spin-polarised, 8 steps): 35 s on 16 vCPUs (AMD EPYC).", "PBEsol+U single point with band energies, 3 runs (20 atoms, 144 k-points, spin-polarised): from 37 s (bands at 66 k-points) to 80 s (bands at 265 k-points) on 16 vCPUs, summing to 2.6 min.", "PBEsol+U DFPT Γ-point phonons, permittivity and Born charges with their ground state (20 atoms, 144 k-points, further k-points of its own for the field's response, spin-polarised): 14 min on 16 vCPUs (Intel Xeon).", "PBEsol+U single point with Berry-phase polarisation, 13 runs (20 atoms, 320 k-points, spin-polarised): 44 to 73 s each on 16 vCPUs, summing to 12 min.", "Together these used 53 vCPU-hours."]}}